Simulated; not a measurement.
{"film": "amorphous Ga–Zn oxide (Ga:Zn = 1:1)", "defect": "one added H", "series": "Added H atoms in amorphous Ga–Zn oxide (Ga:Zn = 1:1), from site to site", "method": "Plane-wave PAW DFT in our DFT code, at the one k-point (¼, ¼, ¼) and at the film's own fixed lattice. r²SCAN found the structures, with the middle of a smooth cutoff at 330 eV in the searches and then at 540 eV. HSE06, DD-PBE0 and HISS are single points at those structures, at 510 eV. DD-PBE0 has 1/ε∞ = 0.306 of exact exchange, by the film's calculated ε∞, and HISS is a double range-separated hybrid. An even number of electrons was relaxed without spin, and then tested for a lower magnetic state in r²SCAN, but in the hybrids only at saddles with a narrow gap. \"HSE06, relaxed\" is no single point, but has each structure converged again in HSE06. At each charge DFT relaxed starting structures about the site, and for a full shell that stayed there a learned potential proposed more. The lowest form at the site was taken, which needn't be the lowest in the cell. Where hops were searched, it then settled, step by step, into any lower minimum that it reaches with its electrons kept, either over less than 0.2 eV or, if that minimum is no hop away, by a way no higher than its lowest hop. Values are for the settled form unless they say otherwise. H was searched throughout one sphere, of radius 3.5 Å about an O, so its forms lie at different places. At +1 it's a hydroxyl. At −1 it was searched as H⁻ on metal, and separately as a hydroxyl beside two electrons that metals trap within 4.2 Å of the H, and a level takes the lower of those in each method unless it says otherwise. That second search mostly began by drawing two metals together as the O between them made way. It had no learned potential, hops or settling, so how fast its form arises is unknown, and charge 0 wasn't started from it. A formation energy has the Fermi level at the conduction edge, counts O from ½O₂ and H from ½H₂ at rest, and has Kumagai and Oba's correction for a charge's images. A level (q/q′) is the Fermi level at which those charges tie. Levels are counted from the same method's conduction edge in the perfect cell, with its atoms at rest, so a negative one is in the gap and a positive one in the band. That edge is at Γ, from a 2×2×2 mesh. Electrons that spread over more than a quarter of the atoms are the band's, and give no value. Atoms' shares and charges, lengths and harmonic wavenumbers are r²SCAN's. A free energy adds the ideal gas and three modes for each atom that comes or goes, and no other change in the film's vibrations or edges. To see whether the glass itself had relaxed, each full shell's form was undone, with any missing O put back in the best of up to 25 holes. A form one hop away wasn't, and may include such a gain. It's the end of one of the lowest few hops, and others may end lower. In, Ga and Zn count as bonded to O within 2.65, 2.35 and 2.5 Å, and to H within 2.45, 2.2 and 2.25. A bond to O is broken or made if it passes that by 0.15 Å on both sides. Coordinates are in Å from the O, the vacant site, the H or the middle of two H.", "film's_making": "The film is modelled by 8 cubic, periodic and stoichiometric cells of 162 atoms, with no surface and no hydrogen of their own. A learned potential cooled each from a melt, at 10 K/ps from 1,900 to 700 K, at no pressure. r²SCAN relaxed the cells to zero pressure, though a cube keeps a shear stress of about 1 GPa, and aged them: it put a vacancy (neutral, and +2) or a proton at each O, or a hydride beside each metal atom, relaxed, undid that and relaxed again, and kept any form that was over 0.04 eV lower with no O–O or metal–metal bond. A wider search can still find lower ones. A sputtered or ALD film isn't made so, and its structure may differ.", "known_errors": "At 34 sites r²SCAN's search was repeated with twice the effort and another seed. Of their 60 forms, 49 kept their energy within 0.05 eV. Seven came out lower, by up to 0.4 eV (about 30% of r²SCAN's gap), and four higher, by up to 0.75. Forms in five compositions were relaxed again in cells eight times as large, in r²SCAN at the lower cutoff and with no new search. Some bare vacancies then gave their electrons to the band, and fell by 0.4 to 1.5 eV (30% of r²SCAN's gap or more), so the small cell can hold forms that a film wouldn't. They were all three neutral ones whose filled level lay within 0.3 eV of the conduction edge, three of 13 from there to 0.7, and seven of nine at +1 within 0.6, but none of 13 deeper forms. With electrons kept at the defect, 39 levels moved by 0.05 eV (root mean square; 4% of that gap), and 81 formation energies by 0.06, but 20 others, in which more than five atoms move over 0.5 Å, by 0.18 (15%). At the same structures, 16 r²SCAN levels differed in VASP by 0.04 eV, and 40 formation energies by 0.07 (root mean squares; 3 and 5% of the gap). From each method's conduction edge, 29 levels lay on average 0.57 eV higher in r²SCAN than in the RPA with G₀W₀'s edge, and 0.40 higher in HSE06 (19 and 14% of G₀W₀'s gap). DD-PBE0's and HISS's differed from the RPA's by 2 and 5% of it (root mean squares), though their gaps are 17% wider. Those tests were made before the hydroxyl was searched at −1. With about twice the starts its energy stayed within 0.05 eV at 17 of 24 sites, fell at six, by up to 0.3 eV (about 25% of r²SCAN's gap), and rose at one, by 0.4. A site then also starts from the whole cell's other minima, which lowered about one in eight, by a median of 0.3 eV and up to 1.2. Others may be missed by as much. In cells eight times as large, 20 forms with two electrons trapped beside one H were relaxed again too. Five of the nine whose filled level lay over r²SCAN's conduction edge or within 0.3 eV of it gave them to the band, but none of 11 deeper ones. With their electrons kept, their levels moved by 0.05 eV (root mean square; 3% of r²SCAN's gap). With the hydroxyl, 13 r²SCAN levels differed in VASP by 0.02 eV (2% of the gap), and 11 lay on average 0.57 eV over the RPA's, HSE06's 0.36 over, DD-PBE0's 0.04 under and HISS's 0.06 over (19, 12, 1 and 2% of G₀W₀'s gap). The correction for images puts its whole charge at the H, which by a model of two point charges lowers its level by about 0.02 eV.", "lab_check": "We found no measured thermodynamic level or formation energy of this defect in an amorphous film, so those and their trends with composition are unchecked. r²SCAN and HSE06 make H a shallow donor in crystalline ZnO, In₂O₃ and β-Ga₂O₃, as H or muonium is observed to be, while DD-PBE0 and HISS put its (+1/−1) level 0.3 eV under β-Ga₂O₃'s conduction edge. In dense amorphous InGaZnO₄ each method makes the lowest H⁺ stabler than the lowest H⁻ up to the conduction edge, in all eight cells, and in HSE06 no neutral atom was stable at any of 58 sites, as measured carriers and muons imply. A hydroxyl beside two trapped electrons, which was searched after that check, is stabler than the cell's lowest H⁺ at the edge in one of them in DD-PBE0 and HISS, and in none in r²SCAN or HSE06. With no bar set, H⁻'s filled level there (at the 50 or so sites where it stood out from the valence band) was on average 27% shallower in HSE06 than a measured state that grows with H but may be OH's, and 3 to 6% deeper in HISS and DD-PBE0. Five of hydrogen's harmonic wavenumbers in crystalline ZnO and In₂O₃ were 5.3% from measured ones in r²SCAN (root mean square, with the stretches' anharmonicity taken out), which just misses our bar of 5%. HSE06's gap of amorphous InGaZnO₄ is 21% under measured ones, and DD-PBE0's and HISS's are 8 to 9% over.", "cell": {"atoms": "Ga36 Zn36 O90", "side_Å": 12.61, "film's_density_g/cm³": 5.17}, "site": "cell 1, site 138, an O that was chosen at random, apart from its cell's others", "cell's_gap_eV": {"r²SCAN": 1.7, "HSE06": 2.92, "DD-PBE0": 4.19, "HISS": 3.87, "HSE06, relaxed": 2.95}, "calculated_static_permittivity_in_the_correction": 10.8, "charges": [{"charge": "+1", "starting_structures": "54, of which 14 went to another place or bonding", "hydrogen_is": "a hydroxyl", "hydrogen": [{"nearest_O_Å": 0.972, "next_O_Å": 2.28, "between_those_O_Å": 3.17, "nearest_O's_metals": "Ga at 1.87 Å (4 O), Ga at 2.06 Å (5 O)", "Bader_charge_e": 0.6}], "from_the_chosen_site_Å": 4.01, "film's_change": {"furthest_move": "O by 0.75 Å", "move_over_0.5_Å": "1 O, 1 Zn and 1 Ga", "bonds_broken": "2 Zn–O", "bonds_made": "1 Ga–O and 1 Zn–O"}, "atoms_within_3.5_Å_xyz": "H 0.00 0.00 0.00; O 0.70 0.12 -0.66; O -1.22 0.70 1.80; O -1.85 0.96 -1.06; Ga 2.35 0.20 0.20; Ga -0.33 1.35 -1.96; Ga -2.45 1.41 0.63; O -1.43 -2.33 1.42; Ga -1.51 -0.91 2.61; O 2.59 -0.88 1.69; O 2.54 1.90 0.82; O 0.20 3.01 -1.33; O -2.64 -1.80 -1.28", "H's_wavenumbers_cm⁻¹": [3632, 1079, 552], "formation_energy_eV": {"r²SCAN": -0.39, "HSE06": -0.1, "DD-PBE0": 0.45, "HISS": 0.37, "HSE06, relaxed": -0.08}, "of_which_the_images'_correction_in_r²SCAN_eV": 0.13}, {"charge": "0", "searched_without": "any start from the hydroxyl beside trapped electrons, which with one electron may be a form too, and the lowest", "starting_structures": "2, of which 2 gave electrons to the conduction band", "no_form": "r²SCAN found none here, and the hybrids weren't tried."}, {"charge": "−1", "searched_as": "H⁻ on metal", "starting_structures": "45, of which 6 went to another place or bonding and 1 gave electrons to the conduction band", "hydrogen_is": "H on metal", "hydrogen": [{"nearest_O_Å": 2.613, "its_metals": "Zn at 1.59 Å (4 O)", "Bader_charge_e": -0.43}], "from_the_chosen_site_Å": 2.7, "film's_change": {"furthest_move": "Zn by 1.08 Å", "move_over_0.5_Å": "1 Zn and 1 O", "bonds_broken": "1 Zn–O"}, "atoms_within_3.5_Å_xyz": "H 0.00 0.00 0.00; Zn -1.50 0.40 -0.33; Ga 2.38 0.03 -1.03; O 1.15 -0.45 -2.30; Zn 1.53 -0.98 1.89; O 2.24 -1.43 0.10; O 2.24 1.60 -0.02; O -1.38 2.02 1.26; O -2.60 -0.68 0.86; O -0.24 -0.89 2.83; Zn -1.48 -2.02 1.65; O -1.90 -1.49 -1.89; Ga -0.31 -1.48 -2.71; Zn 1.15 -2.97 -0.64; Zn -0.77 0.98 3.02; O -2.37 1.36 -1.95; O -0.29 -3.31 0.68; O -0.17 3.03 -1.57; Zn 1.74 2.22 1.97; Ga -0.69 3.42 0.21", "H's_wavenumbers_cm⁻¹": [1654, 617, 525], "highest_filled_Kohn–Sham_level_with_over_8%_on_H,_where_near_or_over_the_valence_edge_eV": {"r²SCAN": -1.37, "HSE06": -2.33, "DD-PBE0": -3.52, "HISS": -3.09, "HSE06, relaxed": -2.34}, "formation_energy_eV": {"r²SCAN": 0.81, "HSE06": 0.66, "DD-PBE0": 0.16, "HISS": 0.36, "HSE06, relaxed": 0.64}, "of_which_the_images'_correction_in_r²SCAN_eV": 0.13, "to_add_for_a_free_energy_eV": {"for its H, against 0.05 bar of H₂": {"100 °C": 0.28}}}, {"charge": "−1", "searched_as": "a hydroxyl beside two trapped electrons", "starting_structures": "81, of which 11 gave electrons to the conduction band, 10 went to another place or bonding and 3 trapped their charge elsewhere in the film", "hydrogen_is": "a hydroxyl", "hydrogen": [{"nearest_O_Å": 0.997, "next_O_Å": 1.69, "between_those_O_Å": 2.61, "nearest_O's_metals": "Ga at 1.83 Å (4 O), Zn at 2.03 Å (4 O)", "Bader_charge_e": 0.62}], "trapped_electrons": {"of_the_highest_filled_level": "Zn with 3 O has 22% (and gains 0.48 e), Ga with 3 O has 22% (and gains 0.67 e)", "closest_of_those_metals": "Zn–Ga at 2.33 Å, against 3.28 in the perfect film"}, "from_the_chosen_site_Å": 2.77, "film's_change": {"furthest_move": "Zn by 1.55 Å", "move_over_0.5_Å": "3 Zn and 4 O", "bonds_broken": "1 Ga–O and 2 Zn–O", "bonds_made": "3 Zn–O"}, "atoms_within_3.5_Å_xyz": "H 0.00 0.00 0.00; O 0.22 -0.19 -0.95; O -0.70 -0.42 1.48; Zn -1.17 1.15 -1.57; Ga 1.60 -1.40 -0.82; O -0.29 2.37 -0.36; Ga -0.83 -2.14 1.04; O 0.80 -2.80 0.18; O -2.82 0.42 -0.84; O 2.98 -0.87 0.22; Ga -0.40 0.11 3.20; O -1.89 -2.62 -0.33; Zn -0.52 2.87 1.50; Ga 1.09 3.01 -1.31; O 0.32 1.80 2.98", "H's_wavenumbers_cm⁻¹": [3107, 1324, 789], "trapped_electrons'_Kohn–Sham_level_eV": {"r²SCAN": -0.29, "HSE06": -0.94, "DD-PBE0": -2.02, "HISS": -1.48, "HSE06, relaxed": -0.98}, "formation_energy_eV": {"r²SCAN": 0.55, "HSE06": 0.29, "DD-PBE0": -0.23, "HISS": -0.12, "HSE06, relaxed": 0.27}, "of_which_the_images'_correction_in_r²SCAN_eV": 0.15, "relaxed_at_+1,_in_r²SCAN_at_the_lower_cutoff": {"over_the_form_given_at_+1_eV": 0.75, "film's_furthest_atom_from_its_first_place_Å": 1.48}}], "level_(+1/−1)_from_the_conduction_edge_eV": {"r²SCAN": 0.47, "HSE06": 0.2, "DD-PBE0": -0.34, "HISS": -0.25, "HSE06, relaxed": 0.18}, "that_level_with_each_form_at_−1_eV": {"searched as H⁻ on metal": {"r²SCAN": 0.6, "HSE06": 0.38, "DD-PBE0": -0.15, "HISS": -0.01, "HSE06, relaxed": 0.36}, "searched as a hydroxyl beside two trapped electrons": {"r²SCAN": 0.47, "HSE06": 0.2, "DD-PBE0": -0.34, "HISS": -0.25, "HSE06, relaxed": 0.18}}, "stable_charge_at_the_conduction_edge,_before_any_hop": {"r²SCAN": "+1", "HSE06": "+1", "DD-PBE0": "−1", "HISS": "−1", "HSE06, relaxed": "+1"}, "those_methods_agree_on_it": false, "notes": ["At charge +1, it settled outside the places or the bonding that were searched, and the values are for where it went.", "In the second form at −1, in r²SCAN, the highest filled level lies over the conduction edge or within 0.3 eV of it, so in a larger cell the band may take its electrons.", "In the second form at −1, the film doesn't go back once the defect is undone, but in r²SCAN stays 0.07 eV over where it began."], "note_on_the_runs": "A run of rough relaxations has up to four, with the time of all and the steps of the longest.", "run_times": ["rough r²SCAN relaxations of a search, in our DFT code, 55 runs (162 to 163 atoms): 52 to 3,393 s each on 4 vCPUs (AMD EPYC, Intel Xeon).", "relaxations with a learned potential, and not DFT, 2 runs (163 atoms): 5 to 7 s each on one shared H100.", "r²SCAN relaxation and single point, in our DFT code, 5 runs (162 to 163 atoms): 204 to 328 s each on 8 vCPUs (Intel Xeon).", "single points in HSE06, DD-PBE0, HISS, with the search for lower states, in our DFT code, 2 runs (163 atoms): 698 to 938 s each on 16 vCPUs (AMD EPYC, Intel Xeon).", "HSE06 relaxation and single point, in our DFT code, 2 runs (163 atoms): 406 to 674 s each on 16 vCPUs (AMD EPYC, Intel Xeon).", "r²SCAN force constants by finite differences, in our DFT code, 3 runs (163 atoms): 297 to 484 s each on 8 vCPUs (AMD EPYC, Intel Xeon).", "the molecule H₂ in each method, in our DFT code (2 atoms): 50 s on one H200.", "single points in HSE06, DD-PBE0, HISS, with the search for lower states, in our DFT code, 2 runs (162 to 163 atoms): 41 to 54 s each on one H100.", "HSE06 relaxation and single point, in our DFT code, 2 runs (162 to 163 atoms): 27 to 30 s each on one H100.", "single points in r²SCAN, HSE06, DD-PBE0, HISS, with the search for lower states, in our DFT code (162 atoms): 133 s on one H100.", "single points in HSE06, with the search for lower states, in our DFT code (162 atoms): 36 s on one H100."]}